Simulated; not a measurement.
{"formula": "Tl3USn2Se6", "space_group": "C2/m", "property": "altermagnetism and spin splitting", "method": {"name": "r²SCAN+rVV10", "program": "dft", "known_error": "Its classing of a given order agreed with a second analysis for all 137 antiferromagnets in our tests, so it is as sure as the calculated order and structure."}, "notes": ["These values belong to the calculated collinear order, which may well not be the real one, and another order would have others.", "In the calculated order, spins are opposed in half of the U–U pairs at 7.38 Å and in all at 7.43 Å. The real crystal's pattern can be another.", "The values leave out spin–orbit coupling.", "The remaining notes are on the crystal's structure and ground state.", "A partly filled 5f shell has several states in r²SCAN, and a calculation can end in one that is up to 0.1 eV per atom above the lowest, with another gap and another ranking of the magnetic orders.", "The moments on uranium are the spins alone, without the orbital moment, which opposes the spin and is usually as large or larger. The real moments on uranium, and their order, may be quite different, or they may vanish.", "r²SCAN puts the filled 5f levels of uranium too high and the empty ones too low, so the real gap may be much wider than r²SCAN's.", "r²SCAN+rVV10 can choose the wrong magnetic order, or give one to a crystal that really has none."], "caution": "The crystal's structure or ground state is in some doubt; see the notes after the results.", "values": {"is_altermagnet": false, "largest_spin_moment_within_a_sphere_μB": 1.41}, "structure": {"cell": {"a": 7.428, "b": 12.747, "c": 7.806, "beta": 108.03}, "sites": [["Tl", "2a", 0, 0, 0], ["Tl", "4g", 0, 0.3281, 0], ["U", "2d", 0, 0.5, 0.5], ["Sn", "4h", 0, 0.1663, 0.5], ["Se", "4i", 0.2625, 0, 0.7151], ["Se", "8j", 0.2232, 0.3441, 0.7053]], "relaxed_in": "r²SCAN+rVV10", "starting_structure": "a calculated one from the Alexandria database"}, "ground_state": {"method": "r²SCAN+rVV10", "program": "dft", "energy_above_hull_meV_per_atom": 0, "magnetic_order": "antiferromagnetic"}, "notes_on_the_results": {"notes": ["It isn't an altermagnet, since a translation takes one spin's atoms to the other's, which makes the two spins' bands the same at every k-point. None of the orders that were searched is one.", "The remaining notes are on the crystal's structure and ground state.", "The ground state's band edges weren't searched for again with spin–orbit coupling, so its gap with that may be too wide."]}}